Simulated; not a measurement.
{"formula": "Rb2NaAl6F21", "space_group": "C2", "property": "point defect", "of": {"defect": "Mg on Na's site"}, "method": {"name": "HSE06 supercell at one k-point, with the atoms held where r²SCAN left them after a search in PBEsol, and corrected for its size", "program": "VASP 6.6.1, with our DFT code for the band gap and the permittivities, and pydefect 0.10.1 for the correction"}, "notes": ["Only the nearest neighbours are listed, so longer bonds may be left out.", "The remaining notes are on the crystal's structure and ground state.", "The gap of a halide in r²SCAN is typically 25 to 35% too narrow, by our tests."], "caution": "Some of these results are doubtful; see the notes after them.", "values": {"host_band_gap_eV": 9.56, "stable_charges": [1, 0], "further_charges_may_be_stable": true, "transition_levels": [{"charges": "+1/0", "above_valence_band_eV": null, "below_conduction_band_eV": null}]}, "structure": {"cell": {"a": 12.044, "b": 6.975, "c": 10.149, "beta": 113.2}, "sites": [["Rb", "4c", 0.1368, 0, 0.9067], ["Na", "2a", 0, 0.4787, 0], ["Al", "4c", 0.0635, 0.4651, 0.6909], ["Al", "4c", 0.1867, 0.2154, 0.31], ["Al", "4c", 0.1867, 0.716, 0.307], ["F", "2b", 0, 0.5127, 0.5], ["F", "4c", 0.0347, 0.6489, 0.2861], ["F", "4c", 0.0526, 0.2839, 0.3397], ["F", "4c", 0.1075, 0.2239, 0.1252], ["F", "4c", 0.1231, 0.4222, 0.8757], ["F", "4c", 0.1402, 0.717, 0.12], ["F", "4c", 0.1454, 0.9647, 0.3118], ["F", "4c", 0.1603, 0.2833, 0.6641], ["F", "4c", 0.1754, 0.6495, 0.712], ["F", "4c", 0.2308, 0.4656, 0.3133], ["F", "4c", 0.2305, 0.7045, 0.4989]], "relaxed_in": "r²SCAN", "starting_structure": "a measured one from the Crystallography Open Database"}, "ground_state": {"method": "r²SCAN", "program": "our DFT code", "energy_above_hull_meV_per_atom": 1, "magnetic_order": "none"}, "notes_on_the_results": {"notes": ["By its imaginary polar vibration the perfect crystal would distort at 0 K, and these numbers are for the undistorted form.", "Charges from +1 to −1 were calculated, in a supercell of 90 atoms whose images lie 10.1 Å apart. There, at one mean-value k-point, away from Γ, VASP relaxed eleven defect structures with PBEsol, and then, with r²SCAN, the best at each charge that the defect held. A relaxation stops, often at its first step in the second functional, once it is predicted to gain under 4 meV more in the first or 8 meV in the second, and that gain is counted. One that runs out of steps may have up to 50 meV left. The size correction (after Kumagai and Oba) uses a static permittivity taken as 4.8 to 11.6 by axis. In our DFT code's perturbation theory with r²SCAN a polar vibration is imaginary, at 26i cm⁻¹, so the crystal has no static permittivity of its own, and that vibration is taken as real and very soft.", "VASP then ran HSE06 on two of the defect's structures and on the perfect cell, with the atoms held. Those are the states that were stable in r²SCAN or might become so, and the hybrid hasn't tested any other charge. The valence-band top is the perfect cell's highest level, moved by r²SCAN's step from its k-point to the true top, and the gap of 9.6 eV is HSE06's by our DFT code.", "As the Fermi level rises through the gap, the defect's charge goes from +1 to 0. (+1/0) isn't settled: at a charge of 0, the study in r²SCAN, with self-interaction taken out, traps its electron, and the hybrid binds it less than that study does, and by under 0.6 eV if at all, on a structure from that study. It isn't known whether the defect can turn negative.", "Counting from the valence-band top, the study from r²SCAN's energies, in the same gap, has (+1/0) at 8.54 eV. That study's energy at a charge of 0 isn't plain r²SCAN's, whose self-interaction tends to spread a carrier. The trapped electron's energy is taken from its orbital, as calculated in the same structure without that carrier. Not all of that study's levels are settled.", "At a charge of +1, it has 6 F at 2.02 to 2.07 Å, where Na had 6 F at 2.27 to 2.34 Å.", "With self-interaction taken out, the study in r²SCAN traps an electron 1.03 eV from the conduction-band bottom, at a charge of 0. Methods can differ by half an eV or more on such a carrier, even on one structure.", "At a charge of −1 the extra electrons spread widely from each of the search's usual starting structures that settled in PBEsol, whose conduction band lies too low. So four distorted starting structures were relaxed again at a k-point where that band lies 0.80 eV higher. The lowest structure that kept those electrons localised was relaxed in r²SCAN at the usual k-point, and kept them there too.", "These further numbers aren't settled. A state at a charge of 0 isn't counted, since a carrier is bound less than in r²SCAN with its self-interaction taken out. If it is counted, then by HSE06's own states, at +1 and 0, (+1/0) lies 0.08 eV inside the conduction band.", "No starting structure put a second electron into the first one's distortion, so a state with two may lie lower than any here, which would deepen its level or add one.", "HSE06 often makes so wide a gap too narrow, by a few tenths of an eV or, in the widest, by over 2 eV, so levels may lie further from one edge or both than is given, and one just inside the true gap may be missed."], "on_the_method": {"known_error": "Twenty donors' levels were 0.13 eV from measured ones on average, but the eight deeper than 0.1 eV were 0.3 off and the worst 1.2."}}, "run_times": {"this_property": ["Our DFT code, r²SCAN single point (30 atoms, 24 k-points): 17 s on 4 vCPUs (Intel Xeon).", "Our DFT code, HSE06 single point with band energies (30 atoms, 15 k-points, bands at 1 k-point): 96 s on 16 vCPUs (AMD EPYC).", "Our DFT code, r²SCAN single point with band energies (30 atoms, 63 k-points, bands at 4 k-points): 12 s on 16 vCPUs (AMD EPYC).", "Our DFT code, r²SCAN DFPT Γ-point phonons, permittivity and Born charges with their ground state (30 atoms, 24 k-points, further k-points of its own for the field's response): 72 s on 16 vCPUs (AMD EPYC).", "pydefect, finite-size charge corrections, 19 runs: 2 to 4 s each on 4 vCPUs, summing to 49 s.", "Its runs, timed or not, include those on the perfect crystal, and the semilocal search for the defect's structures."]}}